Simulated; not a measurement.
{"formula": "Ag2IrF6", "space_group": "P4_2/mnm", "property": "a calculation that gave no result", "of": {"calculation": "magnetocrystalline anisotropy", "settings": {"functional": "r2SCAN", "self-consistent": false}}, "method": {"name": "magnetocrystalline anisotropy, for the crystal as relaxed in r²SCAN", "program": "dft"}, "notes": ["The remaining notes are on the crystal's structure and ground state.", "The magnetic orders were compared without spin–orbit coupling, which is strong on Ir, and can change which is lowest.", "r²SCAN can choose the wrong magnetic order, or give one to a crystal that really has none."], "caution": "The crystal's structure or ground state is in some doubt; see the notes after the results.", "structure": {"cell": {"a": 5.146, "c": 10.644}, "sites": [["Ag", "4e", 0, 0, 0.3366], ["Ir", "2a", 0, 0, 0], ["F", "4f", 0.2659, 0.2659, 0], ["F", "8j", 0.3227, 0.3227, 0.3611]], "relaxed_in": "r²SCAN", "starting_structure": "a calculated one from the Open Quantum Materials Database"}, "ground_state": {"method": "r²SCAN", "program": "dft", "energy_above_hull_meV_per_atom": 0, "magnetic_order": "antiferromagnetic", "kind_of_order_is_decided_in_this_method": false}, "notes_on_the_results": {"notes": ["The anisotropy is not settled, since the spins' response to spin–orbit coupling could not be solved in second variation. Self-consistent runs, which don't need that response, weren't made.", "The remaining notes are on the crystal's structure and ground state.", "The magnetic order is undecided, since the lowest states are too close to rank with confidence.", "The gap depends on the order: in r²SCAN and on the same k-points, another state, with a net moment of 1.0 μB per formula unit, has a gap that is 0.11 eV narrower.", "The ground state's band edges weren't searched for again with spin–orbit coupling, so its gap with that may be too wide.", "Without a U, the gap in r²SCAN of a compound with moments on an open d shell can be several times too narrow."]}, "run_times": {"this_calculation": ["r²SCAN single point with force-theorem magnetic anisotropy, stopped by an error (36 atoms, 32 k-points, spin-polarised): 4.0 min on 16 vCPUs (AMD EPYC).", "r²SCAN single point (36 atoms, 32 k-points, spin-polarised): 42 s on 16 vCPUs (AMD EPYC).", "pymatgen, Ewald sums of magnetic dipoles: 1 s on 4 vCPUs (AMD EPYC).", "Together these used 76 vCPU-minutes."]}}